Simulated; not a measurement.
{"formula": "CoSb3", "space_group": "Im-3", "property": "an insulator's gap by self-consistent GW, with excitons in the screening", "method": {"name": "QSGW with the vertex, starting from the crystal as relaxed in r²SCAN", "program": "Our DFT code; VASP 6.6.1", "in_general": "Quasiparticle self-consistent GW, with a vertex that adds the attraction between electrons and holes to its screening, and so removes most of plain QSGW's excess. A like method missed measured gaps by 0.3 eV on average over 101 crystals (Großmann and colleagues, 2025). Spin–orbit coupling and phonons, which both narrow gaps, are left out. Our DFT code calculates the first step and VASP the further cycles. Our own scripts extrapolate the first step in plane waves and k-points, add the cycles' change, corrected for their coarse mesh, and interpolate onto denser bands."}, "structure": {"cell": {"a": 9.056}, "sites": [["Co", "8c", 0.25, 0.25, 0.25], ["Sb", "24g", 0, 0.1586, 0.334]], "relaxed_in": "r²SCAN", "starting_structure": "a measured one from the Crystallography Open Database"}, "values": {"band_gap_by_QSGW_with_the_vertex_in_eV": null, "least_direct_gap_by_QSGW_with_the_vertex_in_eV": null}, "notes_on_the_results": {"notes": ["QSGW with the vertex: no result. With the vertex the cycles or their screening don't settle, or the gap closes, on the k-meshes that we allow. It counts as no value, but in a run on 4 k-points, with no correction, the gap in successive cycles was 0.79, 0.54, 0.43, −0.14, −0.06, −0.30, −0.25, −0.19, −0.32, −0.36, −0.18 eV.", "Plain QSGW, by VASP on top of our DFT code's G₀W₀ and without spin–orbit coupling or phonons, does give a gap. Between the two edge states HSE06 gives a gap of 0.79 eV, one step of GW from it gives 0.98 and QSGW gives 0.15. The last figure's numerical error is about ±0.27 eV. If the gap lies between d levels of Co, it is among the least sure in GW, and two starts can differ by over 0.5 eV. Spin–orbit coupling on Sb can narrow the gap by tenths of an eV or more where its p or d states form a band edge, above all a degenerate one."]}, "run_times": {"this_calculation": ["Our DFT code, G₀W₀@HSE06 quasiparticle energies with their ground state, 4 runs (16 atoms): from 3.0 min (1 k-point, 1,067 bands, 105 eV screening cutoff) to 21 min (1 k-point, 3,695 bands, 260 eV screening cutoff) on 16 vCPUs (AMD EPYC), summing to 52 min.", "Our DFT code, G₀W₀@HSE06 quasiparticle energies with their ground state (16 atoms, 32 k-points, 967 bands, 100 eV screening cutoff): 11 min on 60 vCPUs (Intel Xeon).", "Our DFT code, G₀W₀@HSE06 quasiparticle energies with their ground state (16 atoms, 1 k-point, 967 bands, 100 eV screening cutoff): 6.4 min on 4 vCPUs (AMD EPYC).", "Our DFT code, HSE06 ground state for G₀W₀, with its SCF unconverged (16 atoms, 1 k-point): 28 s on 4 vCPUs (AMD EPYC).", "Our DFT code, HSE06 ground state for G₀W₀, with its SCF unconverged, 3 runs (16 atoms, 1 k-point): 28 to 32 s each on 16 vCPUs (AMD EPYC), summing to 89 s.", "Our DFT code, r²SCAN single point with band energies (16 atoms, 4×4×4 k-mesh, bands at 3 k-points): 11 s on 4 vCPUs (AMD EPYC)."]}}